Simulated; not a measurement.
{"formula": "Cs3LaCe2Te6", "space_group": "C2/m", "property": "electric field gradients and quadrupole couplings", "method": {"name": "r²SCAN+rVV10", "program": "dft", "known_error": "In our tests on 74 crystals, none a known magnet or with a U, 83 quadrupole couplings lay typically 10% from the measured ones, but small ones can be far off, and in four salts with nearly degenerate d orbitals Fe's Mössbauer splittings were mostly 1.6 to 3 times too large."}, "notes": ["The gradients are for atoms at rest. Vzz is the tensor's principal value of largest size. A coupling is the size of eQVzz/h, for the isotope's tabulated quadrupole moment Q (Stone, IAEA, INDC(NDS)-0833, 2021). A site's number counts its element's sites in the structure's order.", "Spin–orbit coupling is left out, which can move the gradients at and beside Ce and Te. In our tests it moved some heavy elements' by next to nothing, and Bi's in Bi₂Se₃ by over half.", "The gradients are those of the magnetic state, whose order, uneven filling of the orbitals or slight distortion can give a site a gradient or an asymmetry that the structure's symmetry forbids. Where it makes a site's atoms differ, the largest is given. An NQR line leaves out the hyperfine field of that order, which would split it.", "The remaining notes are on the crystal's structure and ground state.", "r²SCAN leaves the 4f electron of trivalent Ce at the Fermi level, which can make an insulator a metal. A partly filled 4f shell has several states in r²SCAN, and a calculation can end in one that is up to 0.1 eV per atom above the lowest.", "r²SCAN+rVV10 can choose the wrong magnetic order, or give one to a crystal that really has none."], "caution": "The crystal's structure or ground state is in some doubt; see the notes after the results.", "structure": {"cell": {"a": 8.144, "b": 14.105, "c": 9.256, "beta": 107.05}, "sites": [["Cs", "2a", 0, 0, 0], ["Cs", "4g", 0, 0.3341, 0], ["La", "2d", 0, 0.5, 0.5], ["Ce", "4h", 0, 0.1667, 0.5], ["Te", "4i", 0.2301, 0, 0.6972], ["Te", "8j", 0.2337, 0.3322, 0.6975]], "relaxed_in": "r²SCAN+rVV10", "starting_structure": "a calculated one from the Alexandria database"}, "values": {"sites": {"Cs1": {"Vzz_1e21_V_per_m2": -8.38, "asymmetry": 0.01, "isotope": "133Cs", "quadrupole_coupling_size_MHz": 0.695, "highest_NQR_line_MHz": 0.149}, "Cs2": {"Vzz_1e21_V_per_m2": -8.36, "asymmetry": 0.0, "isotope": "133Cs", "quadrupole_coupling_size_MHz": 0.694, "highest_NQR_line_MHz": 0.149}, "La": {"Vzz_1e21_V_per_m2": 2.4, "asymmetry": 0.03, "Vzz_axis": "at 57° to its shortest bond (to Te)", "isotope": "139La", "quadrupole_coupling_size_MHz": 11.9, "highest_NQR_line_MHz": 2.56}, "Ce": {"Vzz_1e21_V_per_m2": null}, "Te1": {"Vzz_1e21_V_per_m2": -0.43, "asymmetry": 0.53}, "Te2": {"Vzz_1e21_V_per_m2": -0.41, "asymmetry": 0.71}}}, "ground_state": {"method": "r²SCAN+rVV10", "program": "dft", "energy_above_hull_meV_per_atom": 0, "magnetic_order": "antiferromagnetic"}, "notes_on_the_results": {"notes": ["In 10²¹ V/m², Vzz comes out as +1.55 (asymmetry 0.02) at Ce. That isn't given as a value, since the f shell may be partly filled, and this calculation can't be relied on for which of its orbitals are filled.", "The remaining notes are on the crystal's structure and ground state.", "Beside the open 4f shell of trivalent Ce, the gap in r²SCAN+rVV10 usually opens at the 4f levels, and one of this size was typically a third of HSE06's in our tests."]}, "run_times": {"this_property": ["r²SCAN+rVV10 single point with electric field gradients (12 atoms, 96 k-points, spin-polarised): 2.1 min on 16 vCPUs (Intel Xeon)."]}}